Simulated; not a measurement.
{"formula": "C12H10Mn2N4O10", "space_group": "P2_1/c", "property": "relaxed structure and formation energy", "method": {"name": "r²SCAN+rVV10", "program": "dft", "known_error": "On molecular and organic crystals with hydrogen in our tests, none with a Hubbard U, it put 14 formation energies 0.1 eV per atom below their measured enthalpies, and made volumes 5% too small, on average. Its competing phases and elements may have used any of our builds. Put on one zero, their energies agreed within 0.13 meV per atom in nine of ten, but about one magnetic run in fifty ended in another state."}, "notes": ["The hull is built from a list of measured and predicted phases of these elements, in the same method. Most of those were relaxed by a learned potential and then loosely by DFT, which in a few left the potential's cell as it was.", "In our tests the cohesive energies of 22 transition metals missed by 0.4 eV per atom on average, and a compound carries its elements' errors in proportion.", "The formation energy leaves out zero-point energy, which matters with so much hydrogen.", "An organic compound can lie far above the hull and still keep, since its bonds change only over high barriers.", "The groups are judged by their atoms' distances, and leave out bonds to metals.", "A label such as C1 counts that element's sites, in the structure's order.", "The formation energy is relative to antiferromagnetic δ-Mn (lower in r²SCAN+rVV10 than its usual form), graphite, O₂ molecules, N₂ molecules and H₂ molecules.", "Our list of phases has no other structure of this formula, so none was compared.", "Without a U, the gap in r²SCAN+rVV10 of a compound with moments on an open d shell can be several times too narrow.", "r²SCAN+rVV10 can choose the wrong magnetic order, or give one to a crystal that really has none."], "structure": {"cell": {"a": 7.373, "b": 11.158, "c": 10.814, "beta": 121.44}, "sites": [["Mn", "4e", 0.2025, 0.1745, 0.4848], ["C", "4e", 0.2058, 0.1573, 0.7735], ["C", "4e", 0.2293, 0.0728, 0.8905], ["C", "4e", 0.2509, 0.6167, 0.4746], ["C", "4e", 0.2669, 0.0516, 0.1129], ["C", "4e", 0.2698, 0.5718, 0.6004], ["C", "4e", 0.4106, 0.5477, 0.9635], ["O", "4e", 0.1353, 0.6496, 0.1126], ["O", "4e", 0.1532, 0.2368, 0.28], ["O", "4e", 0.2276, 0.5154, 0.9323], ["O", "4e", 0.244, 0.1155, 0.682], ["O", "4e", 0.4613, 0.6487, 0.9411], ["N", "4e", 0.2354, 0.5442, 0.371], ["N", "4e", 0.2426, 0.1243, 0.0067], ["H", "4e", 0.1627, 0.5982, 0.0511], ["H", "4e", 0.1881, 0.6054, 0.2051], ["H", "4e", 0.2516, 0.7119, 0.4557], ["H", "4e", 0.2774, 0.0955, 0.2059], ["H", "4e", 0.2862, 0.6313, 0.6846]], "relaxed_in": "r²SCAN+rVV10", "before_relaxation": {"source": "a measured one from the Crystallography Open Database", "space_group": "P2_1/c", "cell": {"a": 7.545, "b": 11.194, "c": 10.952, "beta": 119.86}, "sites": [["Mn", "4e", 0.2099, 0.1722, 0.487], ["C", "4e", 0.2099, 0.1601, 0.7745], ["C", "4e", 0.2294, 0.0744, 0.8889], ["C", "4e", 0.2504, 0.615, 0.4699], ["C", "4e", 0.2618, 0.0506, 0.1063], ["C", "4e", 0.267, 0.5719, 0.5935], ["C", "4e", 0.4137, 0.5477, 0.9641], ["O", "4e", 0.1172, 0.6488, 0.1053], ["O", "4e", 0.1686, 0.234, 0.2859], ["O", "4e", 0.2379, 0.5165, 0.9366], ["O", "4e", 0.2386, 0.1172, 0.681], ["O", "4e", 0.4633, 0.6469, 0.9389], ["N", "4e", 0.2344, 0.5421, 0.3674], ["N", "4e", 0.2405, 0.125, 0.0029], ["H", "4e", 0.1371, 0.6091, 0.0523], ["H", "4e", 0.1611, 0.6192, 0.1778], ["H", "4e", 0.2501, 0.6972, 0.4572], ["H", "4e", 0.2733, 0.0826, 0.1883], ["H", "4e", 0.2811, 0.623, 0.6647]]}}, "values": {"formation_energy_eV_per_atom": -0.686, "energy_above_hull_meV_per_atom": 176, "cohesive_energy_eV_per_atom": 5.17, "band_gap_eV": 1.44, "gap_is_direct": true, "least_direct_gap_eV": 1.44, "density_g_per_cm3": 2.1, "volume_Å3_per_atom": 9.99, "magnetic_order": "antiferromagnetic", "kind_of_order_is_decided_in_this_method": true, "net_moment_μB_per_formula_unit": 0.0, "covalent_groups_of_non_metals_per_formula_unit": {"C5H3N2O2": 2, "C2O4": 1, "H2O": 2}, "dimensions_of_bonding": 2, "is_polar": false, "nearest_neighbours_Å": {"O–H": 0.98, "C–H": 1.08, "C–O": 1.25, "C–N": 1.33, "Mn–O": 2.1}, "neighbours": {"Mn": "5 O at 2.10 to 2.23 Å and 1 N at 2.26 Å [MnO₅N octahedron, angles 74 to 105°]", "C1 and C6": "2 O at 1.25 to 1.26 Å (126 to 127° apart) and 1 C at 1.51 to 1.55 Å", "C2": "2 N at 1.33 and 1.34 Å (125° apart) and 1 C at 1.51 Å", "C3 and C4": "1 H at 1.08 to 1.09 Å, 1 N at 1.34 Å and 1 C at 1.38 to 1.39 Å (N–C–C 121 to 122°)", "C5": "1 H at 1.08 Å and 2 C at 1.38 and 1.39 Å (C–C–C 117°)", "O1": "2 H at 0.98 and 0.99 Å (106° apart) and 1 Mn at 2.16 Å", "O2, O3, O4 and O5": "1 C at 1.25 to 1.26 Å and 1 Mn at 2.10 to 2.23 Å (C–O–Mn 115 to 136°)", "N1": "2 C at 1.33 and 1.34 Å (117° apart)", "N2": "2 C at 1.34 Å (117° apart) and 1 Mn at 2.26 Å", "H1": "1 O at 0.98 Å, facing 1 O at 1.84 Å (O–H···O 174°)", "H2": "1 O at 0.99 Å, facing 1 N at 1.78 Å (O–H···N 167°)", "H3, H4 and H5": "1 C at 1.08 to 1.09 Å"}, "lowest_mixture_of_other_formulas": [{"formula": "NH4CH2O2N", "space_group": "Ibam", "share_of_atoms": 0.362, "formation_energy_eV_per_atom": -0.731, "structure_is_from": "the Materials Project"}, {"formula": "MnCO3", "space_group": "R-3c", "share_of_atoms": 0.263, "formation_energy_eV_per_atom": -1.782, "structure_is_from": "the Materials Project"}, {"formula": "C", "share_of_atoms": 0.217}, {"formula": "NH4HCO3", "space_group": "Pccn", "share_of_atoms": 0.132, "formation_energy_eV_per_atom": -0.965, "structure_is_from": "the Materials Project"}, {"formula": "N2", "space_group": "P4_2/mnm", "share_of_atoms": 0.026, "formation_energy_eV_per_atom": -0.047, "structure_is_from": "the Materials Project"}], "energy_above_that_mixture_meV_per_atom": 176}, "measured": ["Measured at 150 K: a = 7.545 Å, b = 11.194 Å, c = 10.952 Å and β = 119.86° (Acta Crystallographica E, 2008; COD 2218255). The relaxed volume is 5.4% smaller. In the measured cell, the relaxed fractional coordinates put every atom but H within 0.12 Å of its measured place, and every H within 0.31 Å. A measured place of H is often rough, above all where it was found with X-rays, which hardly see H and put it too near the atom that it is bonded to."], "notes_on_the_results": {"notes": ["DFT reaches this structure both by itself and after a learned potential has taken the relaxation's first steps. No distortion of lower symmetry was looked for, except any that an order of spins or orbitals brings, so the crystal may be unstable against one.", "Its volume ends 5% smaller than in the measured structure from which it began. The calculation leaves out thermal and zero-point expansion.", "The strongest bonds, judged by their lengths, form layers, and the shortest contact between those is N–H at 1.78 Å. Between atoms other than H it is O–N at 2.75 Å.", "The band gap is direct, at a point near k = (0.14, 0.06, −0.5). The valence bands are as high at the zone-boundary point k = (0.5, 0, −0.5), to within 0.01 eV. Here k is in the reciprocal axes of the conventional cell."]}, "run_times": {"relaxation_and_ground_state": ["The learned potential PET-OMat, first guess at the structure, which DFT may not use (76 atoms): 37 s on 4 vCPUs (AMD EPYC).", "r²SCAN+rVV10 single point, 18 runs (spin-polarised): from 13 s (76 atoms, 12 k-points, light settings) to 25 s (152 atoms, 6 k-points, light settings) on 16 vCPUs (AMD EPYC), summing to 5.3 min.", "r²SCAN+rVV10 relaxation, 6 runs (76 atoms, spin-polarised): from 26 s (12 k-points, 2 steps) to 2.1 min (60 k-points, 3 steps) on 16 vCPUs (AMD EPYC), summing to 7.0 min.", "r²SCAN+rVV10 single point with band energies, 3 runs (76 atoms, 60 k-points, spin-polarised): from 70 s (bands at 24 k-points) to 2.3 min (bands at 49 k-points) on 16 vCPUs (AMD EPYC), summing to 4.9 min.", "Together these used 4.6 vCPU-hours."]}}